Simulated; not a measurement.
{"formula": "CaCo3Rh3As4", "space_group": "P-6m2", "property": "electric field gradients and quadrupole couplings", "method": {"name": "r²SCAN", "program": "dft", "known_error": "In our tests on 74 crystals, none a known magnet or with a U, 83 quadrupole couplings lay typically 10% from the measured ones, but small ones can be far off, and in four salts with nearly degenerate d orbitals Fe's Mössbauer splittings were mostly 1.6 to 3 times too large."}, "notes": ["The gradients are for atoms at rest. Vzz is the tensor's principal value of largest size. A coupling is the size of eQVzz/h, for the isotope's tabulated quadrupole moment Q (Stone, IAEA, INDC(NDS)-0833, 2021). A site's number counts its element's sites in the structure's order.", "The remaining notes are on the crystal's structure and ground state.", "r²SCAN puts the magnetic metals Cr, Fe and Co too low in energy beside many of their compounds, so one that has been made can seem unstable, most of all where that element is among its competing phases.", "r²SCAN can give a metal moments that are too large, or that the real one lacks, and can choose the wrong order."], "caution": "Some of these results are doubtful; see the notes after them.", "values": {"sites": {"Ca": {"Vzz_1e21_V_per_m2": -0.38, "asymmetry": 0.58, "isotope": "43Ca", "quadrupole_coupling_size_MHz": 0.377, "highest_NQR_line_MHz": 0.078}, "Co": {"Vzz_1e21_V_per_m2": 1.76, "asymmetry": 0.82, "isotope": "59Co", "quadrupole_coupling_size_MHz": 17.9, "highest_NQR_line_MHz": 3.55}, "Rh": {"Vzz_1e21_V_per_m2": 3.55, "asymmetry": 0.63}, "As1": {"Vzz_1e21_V_per_m2": -4.9, "asymmetry": 0.18, "Vzz_axis": "along c", "isotope": "75As", "quadrupole_coupling_size_MHz": 36.9, "highest_NQR_line_MHz": 18.5}, "As2": {"Vzz_1e21_V_per_m2": 6.16, "asymmetry": 0.65, "Vzz_axis": "at right angles to c", "isotope": "75As", "quadrupole_coupling_size_MHz": 46.3, "highest_NQR_line_MHz": 24.7}}}, "structure": {"cell": {"a": 7.167, "c": 3.648}, "sites": [["Ca", "1a", 0, 0, 0], ["Co", "3j", 0.5396, 0.4604, 0], ["Rh", "3k", 0.2009, 0.7991, 0.5], ["As", "1c", "1/3", "2/3", 0], ["As", "3k", 0.8088, 0.1912, 0.5]], "relaxed_in": "r²SCAN", "starting_structure": "a calculated one from the Open Quantum Materials Database"}, "ground_state": {"method": "r²SCAN", "program": "dft", "energy_above_hull_meV_per_atom": 83, "magnetic_order": "antiferromagnetic"}, "notes_on_the_results": {"notes": ["By Löwdin's projections, As1's p orbital along the axis of Vzz holds 1.18 electrons, and the two across it 1.19 each on average; As2's p orbital along the axis of Vzz holds 1.16 electrons, and the two across it 1.27 each on average. These counts move charge from anions to cations, so they compare only between sites with like neighbours, and to about 0.03 electron. In our tests an imbalance of under 0.2 electron followed the gradient poorly.", "At Ca, Co and Rh, a coarser mesh of k-points may change the gradient by up to a quarter, or by 0.04 × 10²¹ V/m² where it is small.", "The gradients are those of the magnetic state, whose order, uneven filling of the orbitals or slight distortion can give a site a gradient or an asymmetry that the structure's symmetry forbids. Where it makes a site's atoms differ, the largest is given. Vzz runs from +3.80 to +6.16 at As2, from +0.90 to +1.76 at Co and from +3.15 to +3.55 at Rh. An NQR line leaves out the hyperfine field of that order, which would split it.", "Where the asymmetry is near 1, Vzz's sign and axis say little.", "The remaining notes are on the crystal's structure and ground state.", "In its magnetic order, a distortion strains the crystal by up to 0.2% and shifts atoms by up to 0.03 Å, which is averaged out in the structure that is given."]}, "run_times": {"this_property": ["r²SCAN single point with electric field gradients, 2 runs (22 atoms, spin-polarised): 2.1 min (288 k-points) and 5.6 min (600 k-points) on 16 vCPUs (AMD EPYC).", "r²SCAN single point (22 atoms, 384 k-points, spin-polarised): 6.0 min on 16 vCPUs (Intel Xeon).", "Together these used 3.7 vCPU-hours."]}}